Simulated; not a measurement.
{"formula": "CaCoRu2B2", "space_group": "Cmmm", "property": "electric field gradients and quadrupole couplings", "method": {"name": "r²SCAN", "program": "dft", "known_error": "These runs use the DFT code's usual PAW data, as the ground state did."}, "notes": ["The gradients are for atoms at rest. Vzz is the tensor's principal value of largest size. A coupling is the size of eQVzz/h, for the isotope's tabulated quadrupole moment Q (Stone, IAEA, INDC(NDS)-0833, 2021).", "The gradients are those of the magnetic state, whose order, uneven filling of the orbitals or slight distortion can give a site a gradient or an asymmetry that the structure's symmetry forbids. Where it makes a site's atoms differ, the largest is given. An NQR line leaves out the hyperfine field of that order, which would split it.", "The remaining notes are on the crystal's structure and ground state.", "r²SCAN puts the magnetic metals Cr, Fe and Co too low in energy beside many of their compounds, so one that has been made can seem unstable, most of all where that element is among its competing phases.", "r²SCAN can give a metal moments that are too large, or that the real one lacks, and can choose the wrong order."], "caution": "Some of these results are doubtful; see the notes after them.", "values": {"sites": {"Ca": {"Vzz_1e21_V_per_m2": 5.06, "asymmetry": 0.92, "isotope": "43Ca", "quadrupole_coupling_size_MHz": 4.99, "highest_NQR_line_MHz": 0.973}, "Co": {"Vzz_1e21_V_per_m2": -11.6, "asymmetry": 0.41, "isotope": "59Co", "quadrupole_coupling_size_MHz": 117, "highest_NQR_line_MHz": 24.7}, "Ru": {"Vzz_1e21_V_per_m2": 6.76, "asymmetry": 0.36, "isotope": "101Ru", "quadrupole_coupling_size_MHz": 75.2, "highest_NQR_line_MHz": 22.0}, "B": {"Vzz_1e21_V_per_m2": 0.56, "asymmetry": 0.2, "Vzz_axis": "along b", "isotope": "11B", "quadrupole_coupling_size_MHz": 0.545, "highest_NQR_line_MHz": 0.274}}}, "structure": {"cell": {"a": 5.712, "b": 8.91, "c": 2.968}, "sites": [["Ca", "2a", 0, 0, 0], ["Co", "2c", 0.5, 0, 0.5], ["Ru", "4f", 0.25, 0.25, 0.5], ["B", "4i", 0, 0.3235, 0]], "relaxed_in": "r²SCAN", "starting_structure": "a calculated one, made by putting other elements into a structure from the Materials Project or the Crystallography Open Database and relaxing it with the learned potential PET-OMat"}, "ground_state": {"method": "r²SCAN", "program": "dft", "energy_above_hull_meV_per_atom": 60, "magnetic_order": "antiferromagnetic"}, "notes_on_the_results": {"notes": ["At Ca, Co and Ru, a coarser mesh of k-points may change the gradient by up to a quarter, or by 0.04 × 10²¹ V/m² where it is small.", "Where the asymmetry is near 1, Vzz's sign and axis say little.", "The remaining notes are on the crystal's structure and ground state.", "Against the structure on which the magnetic orders were first compared, the lowest one's relaxation shifts atoms by up to 0.05 Å."]}, "run_times": {"this_property": ["r²SCAN single point with electric field gradients (12 atoms, 1,200 k-points, spin-polarised): 2.3 min on 16 vCPUs (Intel Xeon).", "r²SCAN single point with electric field gradients on a coarser k-mesh as a check (12 atoms, 576 k-points, spin-polarised): 1.8 min on 4 vCPUs (Intel Xeon).", "Together these used 44 vCPU-minutes."]}}